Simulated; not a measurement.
{"formula": "Ba4Nb2O9", "space_group": "P-3m1", "property": "elastic stiffness", "method": {"name": "r²SCAN, from the stresses under strains of about 1% with the atoms relaxed, at 0 K", "program": "dft", "known_error": "In our tests of r²SCAN on semiconductors and insulators without moments, the bulk modulus was typically 6% from the measured one (167 crystals), and the shear modulus 4%, mostly too high (57)."}, "notes": ["The constants are the independent ones, in Voigt's notation, with x along a and y in the plane of a and b.", "The first three moduli are a polycrystal's, as Hill's means of Reuss's and Voigt's bounds, and they give the sound speeds and the Debye temperature. The hydrostatic bulk modulus is a single crystal's, in the limit of zero pressure. The minimum conductivity is Cahill's estimate of what vibrations alone would carry in the same solid fully disordered, at high temperature, and isn't the crystal's.", "An elastically stable crystal can still have unstable vibrations.", "The remaining notes are on the crystal's structure and ground state.", "In a wide-gap oxide of Ti, V, Nb, Ta, Mo or W, the gap in r²SCAN is typically 0 to 15% below the measured edge of absorption, by our tests."], "caution": "The crystal's structure or ground state is in some doubt; see the notes after the results.", "structure": {"cell": {"a": 5.941, "c": 8.32}, "sites": [["Ba", "1a", 0, 0, 0], ["Ba", "1b", 0, 0, 0.5], ["Ba", "2d", "1/3", "2/3", 0.2539], ["Nb", "2d", "1/3", "2/3", 0.8375], ["O", "3e", 0.5, 0, 0], ["O", "6i", 0.1747, 0.8253, 0.7251]], "relaxed_in": "r²SCAN", "starting_structure": "a calculated one from the Materials Project"}, "values": {"bulk_modulus_GPa": 84.9, "shear_modulus_GPa": 46.5, "young_modulus_GPa": 118, "poisson_ratio": 0.27, "elastically_stable": true, "elastic_constants_GPa": {"C11": 167, "C12": 58.9, "C13": 51.1, "C33": 120, "C44": 41.8, "C14": 2.2}, "density_g_per_cm3": 5.74, "hydrostatic_bulk_modulus_GPa": 83.6, "bulk_modulus_bounds_GPa": [83.6, 86.2], "shear_modulus_bounds_GPa": [45.9, 47.0], "universal_anisotropy_index": 0.15, "bulk_over_shear_modulus": 1.83, "young_moduli_along_x_y_z_GPa": [135, 135, 96.9], "linear_compressibilities_along_x_y_z_per_TPa": [3.15, 3.15, 5.65], "longitudinal_sound_speed_km_per_s": 5.06, "transverse_sound_speed_km_per_s": 2.85, "mean_sound_speed_km_per_s": 3.17, "debye_temperature_K": 367, "minimum_lattice_thermal_conductivity_W_per_m_K": 0.91}, "ground_state": {"method": "r²SCAN", "program": "dft", "energy_above_hull_meV_per_atom": 26, "magnetic_order": "none"}, "notes_on_the_results": {"notes": ["The remaining notes are on the crystal's structure and ground state.", "The crystal lies 26 meV per atom above another structure of this formula, one from the Materials Project in space group P6_3/m."]}, "run_times": {"this_property": ["r²SCAN relaxation in a fixed cell for the elastic constants, 5 runs (15 atoms, 100 k-points): from 8 s (3 steps) to 18 s (5 steps) on 16 vCPUs (AMD EPYC), summing to 70 s."]}}